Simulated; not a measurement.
{"formula": "NiSc7I12", "space_group": "R-3", "property": "band gap and magnetic moments under pressure", "method": {"name": "r²SCAN+rVV10, from cells of slightly less and more volume with the shape and atoms relaxed, at 0 K", "program": "dft", "known_error": "In our tests of r²SCAN on nine mostly stiff crystals without moments, the gap's dE/d ln V was on average 1.0 eV from the measured one and its dE/dP 7 meV per GPa, though a soft crystal's error per GPa can be many times that, and those tests say nothing of a magnet's slopes."}, "notes": ["The slopes leave out spin–orbit coupling, which can change them.", "The remaining notes are on the crystal's structure and ground state.", "Without a U, the gap in r²SCAN+rVV10 of a compound with moments on an open d shell can be several times too narrow.", "r²SCAN+rVV10 can choose the wrong magnetic order, or give one to a crystal that really has none."], "caution": "Some of these results are doubtful; see the notes after them.", "structure": {"cell": {"a": 14.834, "c": 10.084}, "sites": [["Ni", "3a", 0, 0, 0], ["Sc", "3b", 0, 0, 0.5], ["Sc", "18f", 0.0432, 0.1525, 0.8606], ["I", "18f", 0.0225, 0.5865, 0.6621], ["I", "18f", 0.0527, 0.1822, 0.3344]], "relaxed_in": "r²SCAN+rVV10", "starting_structure": "a calculated one from the Materials Cloud three-dimensional crystals database, as copied in the data set Massive Atomic Diversity"}, "values": {"gap_slope_with_pressure_meV_per_GPa": -22.4, "gap_slope_with_log_volume_eV": 0.55, "least_direct_gap_slope_with_log_volume_eV": -0.01, "log_moment_slope_with_log_volume": 0.33, "hydrostatic_bulk_modulus_GPa": 24.7}, "ground_state": {"method": "r²SCAN+rVV10", "program": "dft", "energy_above_hull_meV_per_atom": 0, "band_gap_eV": 0.28, "band_gap_with_spin_orbit_eV": 0.28, "magnetic_order": "antiferromagnetic", "kind_of_order_is_decided_in_this_method": false}, "notes_on_the_results": {"notes": ["With 1% less and more volume (steps of 0.01 in ln V), and the shape and atoms relaxed, in the same magnetic order, the pressure changes by +0.26 and −0.23 GPa, which is a bulk modulus of 24.7 GPa. Each 1% of volume changes a by 0.34% and c by 0.32%.", "The r²SCAN+rVV10 gap changes by −6 meV when squeezed and by +5 meV when stretched, so dE/d ln V is 0.55 eV and dE/dP is −22.4 meV per GPa.", "The least direct gap changes by 0 meV when squeezed and by 0 meV when stretched, so its dE/d ln V is −0.01 eV and its dE/dP is 0.5 meV per GPa.", "The integral of the spin density's size, which is 0.06 μB per atom, changes by −0.34% when squeezed and by +0.32% when stretched, so d ln m/d ln V is 0.33.", "A slope of under 1 eV in the volume is within the method's error, so even its sign is unsure.", "The remaining notes are on the crystal's structure and ground state.", "The magnetic order is undecided, since the lowest states are too close to rank with confidence. The spins lie 9.2 Å or more apart and hardly couple, so they would be paramagnetic at all but the lowest temperatures.", "The ground state's band edges weren't searched for again with spin–orbit coupling, so its gap with that may be too wide."]}, "run_times": {"this_property": ["r²SCAN+rVV10 relaxation in a fixed cell, 11 runs (40 atoms, 32 k-points, spin-polarised): from 1.9 min (2 steps) to 8.7 min (4 steps) on 16 vCPUs, summing to 61 min.", "r²SCAN+rVV10 single point with band energies, 3 runs (40 atoms, 32 k-points, bands at 87 k-points, spin-polarised): 3.4 to 4.4 min each on 16 vCPUs (AMD EPYC), summing to 12 min.", "Together these used 19 vCPU-hours."]}}